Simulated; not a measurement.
{"formula": "Y5Mo2O12", "space_group": "C2", "property": "quasiparticle band gap", "method": {"name": "G₀W₀ from HSE06, without phonons or spin–orbit coupling, but for the values that name the coupling", "program": "VASP 6.6.1", "known_error": "We have no test on such magnets, and in our tests on 15 magnetic insulators of 3d metals, G₀W₀ from HSE06 was within 0.45 eV of the measured gap, mostly an optical one, in five of divalent manganese, and 0.8 to 1.8 eV too wide in the others, but in one more, which r²SCAN leaves nearly without a gap, it was 1.1 eV too narrow."}, "notes": ["The d orbitals of Mo are filled as in the ground state, but neither HSE06 nor G₀W₀ has a U.", "The least direct gap is taken within one spin.", "VASP gives the quasiparticle levels, in the ground state's magnetic order, and our own scripts extrapolate them in k-points and basis and interpolate them between k-points.", "Coordinates of k are in the reciprocal axes of the conventional cell.", "The remaining notes are on the crystal's structure and ground state.", "The gap in r²SCAN+U may be too narrow, but a U on Mo or W can also open a gap in a crystal that is really a metal.", "r²SCAN+U can choose the wrong magnetic order, or give one to a crystal that really has none.", "With a U, an order of the d orbitals can distort a crystal far more than it really does."], "caution": "Some of these results are doubtful; see the notes after them.", "values": {"band_gap_eV": 1.87, "gap_type": "indirect, but nearly direct", "valence_top_at": "zone-boundary point k = (1, 0, 0)", "conduction_bottom_at": "zone-boundary point k = (1, 0, −0.5)", "least_direct_gap_eV": 1.89, "least_direct_gap_at": "zone-boundary point k = (1, 0, −0.5)", "numerical_error_eV": 0.14, "band_gap_with_spin_orbit_eV": 1.89, "band_gap_in_HSE06_eV": 1.41, "distance_between_the_two_spins'_valence_tops_eV": 1.25, "distance_between_the_two_spins'_conduction_bottoms_eV": 0.15, "quasiparticle_weight_at_valence_top": 0.78, "quasiparticle_weight_at_conduction_bottom": 0.78}, "structure": {"cell": {"a": 12.268, "b": 5.753, "c": 7.484, "beta": 107.96}, "sites": [["Y", "2a", 0, 0, 0], ["Y", "4c", 0.1864, 0.5042, 0.3231], ["Y", "4c", 0.1949, 0.4998, 0.861], ["Mo", "2b", 0, 0.2381, 0.5], ["Mo", "2b", 0, 0.7938, 0.5], ["O", "4c", 0.0003, 0.0137, 0.2972], ["O", "4c", 0.0004, 0.5124, 0.6831], ["O", "4c", 0.1535, 0.7502, 0.0728], ["O", "4c", 0.1562, 0.2539, 0.0774], ["O", "4c", 0.1589, 0.7503, 0.5816], ["O", "4c", 0.1684, 0.2654, 0.5835]], "relaxed_in": "r²SCAN+U (U = 2.7 eV on Mo)", "starting_structure": "a measured one from the Crystallography Open Database"}, "ground_state": {"method": "r²SCAN+U", "program": "our DFT code", "energy_above_hull_meV_per_atom": 0, "band_gap_eV": 1.25, "magnetic_order": "ferromagnetic"}, "notes_on_the_results": {"notes": ["Both edges belong to the majority spin.", "Other k-points, in another valley or along a flat band, lie so near an edge in energy that whether the gap is direct is too close to tell.", "The valence top of the majority spin lies 1.25 eV above the other spin's, and the conduction bottom of the majority spin lies 0.15 eV below the other spin's. So either spin may have the conduction bottom, whichever is named here. The two bottoms lie 0.14 eV apart in r²SCAN+U and 0.15 eV apart in HSE06.", "By their charge within the atoms' spheres, the states at the top are 52% Mo d and 26% O p, and those at the bottom 60% Mo d and 14% O p. Those at the other spin's bottom are 60% Mo d and 14% O p. In these runs HSE06's own gap is 1.41 eV. The electrons' permittivity ε∞, in the RPA on HSE06's orbitals, is 3.9 on the finest mesh. The quasiparticles' weights Z are 0.78 at the top and 0.78 at the bottom.", "Convergence: meshes of 4 and 8 k-points, with the screening and the empty bands cut off at 100 eV, put the two edge states 1.80 eV apart. Extrapolating the mesh changes that by 0.00 eV, and extrapolating the basis by +0.07 eV. These steps are numerical, and only their sum is G₀W₀'s gap. The basis's effect was found by G₀W₀ from r²SCAN+U on a coarse mesh, with cutoffs of up to 340 eV, and carried to these states by a fit on their orbitals. The gap's numerical error is about ±0.14 eV, mostly from the basis. The error of the conduction bottoms' distance is about ±0.15 eV.", "With spin–orbit coupling and the spins along c, the gap is 1.89 eV and the two spins' conduction bottoms lie 0.15 eV apart. The shifts are those of like states in self-consistent r²SCAN+U, at the edges' k-points and others near them in energy. That run has a U of 4 eV, starts from the collinear filling of the d orbitals, and tries no other.", "HSE06 can hold up moments and open a false gap in a compound of a 4d or 5d metal that is really a metal, as many ruthenates and molybdates are.", "The remaining notes are on the crystal's structure and ground state.", "The crystal's relaxation began in space group C2/m with 19 atoms in the primitive cell, and didn't keep that symmetry."]}, "run_times": {"this_property": ["VASP, G₀W₀@HSE06 quasiparticle energies with ground states in r²SCAN+U and HSE06 (19 atoms, 4 k-points, 640 bands, 100 eV screening cutoff, spin-polarised): 49 min on 16 vCPUs (AMD EPYC).", "VASP, G₀W₀@HSE06 quasiparticle energies with ground states in r²SCAN+U and HSE06 (19 atoms, 2×2×2 k-mesh, 640 bands, 100 eV screening cutoff, spin-polarised): 94 min on 32 vCPUs (Intel Xeon).", "VASP, G₀W₀@r²SCAN+U quasiparticle energies with their ground state (19 atoms, 3 k-points, 640 bands, 100 eV screening cutoff, spin-polarised): 10 min on 16 vCPUs (AMD EPYC).", "VASP, G₀W₀@r²SCAN+U quasiparticle energies with their ground state, 2 runs (19 atoms, 3 k-points, spin-polarised): 72 min (2,464 bands, 260 eV screening cutoff) and 1.8 h (3,648 bands, 340 eV screening cutoff) on 32 vCPUs.", "VASP, r²SCAN+U band energies with and without spin–orbit coupling, including their ground state (19 atoms, 3 k-points, spin-polarised): 19 min on 16 vCPUs (AMD EPYC).", "Together these used 166 vCPU-hours."]}}